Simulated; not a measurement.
{"formula": "Cs3U2SCl10", "space_group": "I4/mmm", "property": "Bader charges", "method": {"name": "r²SCAN+U (U = 1 eV on uranium), with Bader's analysis of the density", "program": "our DFT code", "known_error": "In our tests on over 100 crystals, our DFT code's and VASP's mean charges of an element differed by 0.01 e in the median, and by about 0.3 e at most, in perchlorates, where our DFT code's match a calculation with all the electrons."}, "notes": ["A Bader charge is not an oxidation state: in a salt it's usually smaller, and in an alloy it also counts how the atoms share the space.", "Our own script averages the atoms' charges, and gives any maximum of the density on a bond between two like atoms of a non-metal or metalloid to those atoms.", "The values leave out spin–orbit coupling.", "The remaining notes are on the crystal's structure and ground state.", "The ground state's moments on uranium are the spins alone, without the orbital moments that spin–orbit coupling brings. The real moments on uranium, and their order, may be quite different, or they may vanish.", "In our tests on UO₂, CeO₂ and CeF₃, the gap in r²SCAN+U was about 1 to 3 eV too narrow (against the measured gaps in Chen and Kaltsoyannis, J. Phys. Chem. C 126, 11426, 2022; Lukens et al., Chemical Science, 2023; and Itoh et al., Journal of Luminescence, 2009).", "r²SCAN+U can choose the wrong magnetic order, or give one to a crystal that really has none."], "caution": "The crystal's structure or ground state is in some doubt; see the notes after the results.", "structure": {"cell": {"a": 7.453, "c": 21.241}, "sites": [["Cs", "2a", 0, 0, 0], ["Cs", "4d", 0, 0.5, 0.25], ["U", "4e", 0, 0, 0.3798], ["S", "2b", 0, 0, 0.5], ["Cl", "4e", 0, 0, 0.2561], ["Cl", "16m", 0.2462, 0.2462, 0.3741]], "relaxed_in": "r²SCAN+U (U = 1 eV on uranium)", "starting_structure": "a calculated one, made by putting other elements into a structure from the Materials Project or the Crystallography Open Database and relaxing it with the learned potential PET-OMat"}, "values": {"mean_charges_e": {"Cs": 0.9, "U": 2.42, "S": -0.93, "Cl": -0.66}, "mean_basin_volumes_Å3": {"Cs": 39.3, "U": 18.3, "S": 36.7, "Cl": 34.4}}, "ground_state": {"method": "r²SCAN+U", "program": "our DFT code", "energy_above_hull_meV_per_atom": 60, "magnetic_order": "ferromagnetic", "kind_of_order_is_decided_in_this_method": false}, "notes_on_the_results": {"notes": ["The basins leave out 9% of the cell, where the density is under 0.001 electrons per bohr³.", "The remaining notes are on the crystal's structure and ground state.", "The magnetic order is undecided, since the lowest states are too close to rank with confidence."]}, "run_times": {"this_property": ["Our DFT code, r²SCAN+U single point with Bader charges (16 atoms, 64 k-points, spin-polarised): 1.9 min on 4 vCPUs (Intel Xeon)."]}}